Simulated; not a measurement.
{"formula": "Ca2ZnO2Br2", "space_group": "I4/mmm", "property": "spin–orbit splittings at the band edges", "method": {"name": "r²SCAN with spin–orbit coupling", "program": "dft", "known_error": "In our tests on 11 semiconductors with no atom heavier than tellurium, r²SCAN's split-off energies were typically 5% under the measured ones (in Carrier and Wei, arXiv:cond-mat/0403409), while its gaps are usually too narrow, and its spin splittings have had only one test against measurement (Sakano et al., arXiv:1205.3005)."}, "notes": ["The bands, and so the gap, were made self-consistent with spin–orbit coupling, with no atom moved.", "The crystal has an inversion, which with time reversal keeps every level twofold, so no band's spins are split.", "Coordinates of k are in the reciprocal axes of the conventional cell.", "The remaining notes are on the crystal's structure and ground state.", "The gap of an oxide of Zn, Cd, In or tetravalent Sn in r²SCAN+rVV10 is often half the real one."], "structure": {"cell": {"a": 3.948, "c": 16.514}, "sites": [["Ca", "4e", 0, 0, 0.409], ["Zn", "2a", 0, 0, 0], ["O", "4c", 0, 0.5, 0], ["Br", "4e", 0, 0, 0.173]], "relaxed_in": "r²SCAN+rVV10", "starting_structure": "a calculated one from the Alexandria database"}, "values": {"r²SCAN_gap_without_the_coupling_eV": 2.43, "r²SCAN_gap_with_the_coupling_eV": 2.43, "valence_top_at": "near k = (0.5, 0.5, 0.33)", "conduction_bottom_at": "zone-boundary point k = (0, 0, 1)", "valence_spin_splitting_meV": 0, "valence_spin_splitting_coefficient_α_eV_Å": 0, "conduction_spin_splitting_meV": 0, "conduction_spin_splitting_coefficient_α_eV_Å": 0}, "ground_state": {"method": "r²SCAN+rVV10", "program": "dft", "energy_above_hull_meV_per_atom": 40, "magnetic_order": "none"}, "notes_on_the_results": {"notes": ["Without the coupling, neither edge is a threefold level that lies clear of the other bands, so no split-off energy is given."]}, "run_times": {"this_property": ["r²SCAN single point, 2 runs (7 atoms): 6 s (64 k-points) and 7 s (400 k-points) on 4 vCPUs (Intel Xeon).", "r²SCAN single point with band energies, 2 runs (7 atoms, 64 k-points): 5 s (bands at 8 k-points) and 8 s (bands at 60 k-points) on 4 vCPUs (Intel Xeon).", "r²SCAN+SOC single point with band energies (7 atoms, 64 k-points, with a search for the band edges over many further k-points): 11 s on 16 vCPUs (Intel Xeon).", "Together these used 4.7 vCPU-minutes."]}}